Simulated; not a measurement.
{"formula": "RbInS2", "space_group": "C2/c", "property": "electric field gradients and quadrupole couplings", "method": {"name": "r²SCAN+rVV10", "program": "our DFT code", "known_error": "In our tests on 74 crystals, 83 quadrupole couplings of various elements lay typically 10% from the measured ones, and within 25% four times in five, though small ones can be far off."}, "notes": ["The gradients are for atoms at rest. Vzz is the tensor's principal value of largest size. A coupling is the size of eQVzz/h, for the isotope's tabulated quadrupole moment Q (Stone, IAEA, INDC(NDS)-0833, 2021). A site's number counts its element's sites in the structure's order.", "Spin–orbit coupling is left out, which can move the gradients at and beside In. In our tests it moved some heavy elements' by next to nothing, and Bi's in Bi₂Se₃ by over half.", "The remaining notes are on the crystal's structure and ground state.", "The gap in r²SCAN+rVV10 is typically 20 to 30% too narrow, by our tests."], "caution": "The crystal's structure or ground state is in some doubt; see the notes after the results.", "values": {"sites": {"Rb1": {"Vzz_1e21_V_per_m2": -2.57, "asymmetry": 0.38, "isotope": "87Rb", "quadrupole_coupling_size_MHz": 8.3, "highest_NQR_line_MHz": 4.25}, "Rb2": {"Vzz_1e21_V_per_m2": -2.07, "asymmetry": 0.61, "isotope": "87Rb", "quadrupole_coupling_size_MHz": 6.69, "highest_NQR_line_MHz": 3.55}, "In1": {"Vzz_1e21_V_per_m2": 1.56, "asymmetry": 0.19, "Vzz_axis": "at 61° to its shortest bond (to S)", "isotope": "115In", "quadrupole_coupling_size_MHz": 29.2, "highest_NQR_line_MHz": 4.85}, "In2": {"Vzz_1e21_V_per_m2": 1.57, "asymmetry": 0.11, "Vzz_axis": "at 62° to its shortest bond (to S)", "isotope": "115In", "quadrupole_coupling_size_MHz": 29.2, "highest_NQR_line_MHz": 4.87}, "S1": {"Vzz_1e21_V_per_m2": -10.3, "asymmetry": 0.59, "isotope": "33S", "quadrupole_coupling_size_MHz": 17.2, "highest_NQR_line_MHz": 9.1}, "S2": {"Vzz_1e21_V_per_m2": -10.3, "asymmetry": 0.59, "isotope": "33S", "quadrupole_coupling_size_MHz": 17.2, "highest_NQR_line_MHz": 9.1}, "S3": {"Vzz_1e21_V_per_m2": -10.3, "asymmetry": 0.55, "isotope": "33S", "quadrupole_coupling_size_MHz": 17.3, "highest_NQR_line_MHz": 9.09}, "S4": {"Vzz_1e21_V_per_m2": -9.87, "asymmetry": 0.67, "isotope": "33S", "quadrupole_coupling_size_MHz": 16.6, "highest_NQR_line_MHz": 8.88}, "S5": {"Vzz_1e21_V_per_m2": -10.3, "asymmetry": 0.59, "isotope": "33S", "quadrupole_coupling_size_MHz": 17.2, "highest_NQR_line_MHz": 9.1}}}, "structure": {"cell": {"a": 11.079, "b": 11.079, "c": 15.595, "beta": 100.26}, "sites": [["Rb", "8f", 0.035, 0.1876, 0.3874], ["Rb", "8f", 0.2156, 0.4384, 0.1133], ["In", "8f", 0.1017, 0.1882, 0.6594], ["In", "8f", 0.1469, 0.4367, 0.8408], ["S", "4e", 0, 0.428, 0.25], ["S", "4e", 0, 0.9471, 0.25], ["S", "8f", 0.0467, 0.3129, 0.9391], ["S", "8f", 0.2031, 0.0627, 0.5623], ["S", "8f", 0.2404, 0.1878, 0.2495]], "relaxed_in": "r²SCAN+rVV10", "starting_structure": "a measured one from the Crystallography Open Database"}, "ground_state": {"method": "r²SCAN+rVV10", "program": "our DFT code", "energy_above_hull_meV_per_atom": 0, "magnetic_order": "none"}, "notes_on_the_results": {"notes": ["By Löwdin's projections, In1's p orbital along the axis of Vzz holds 0.51 electrons, and the two across it 0.54 each on average; In2's p orbital along the axis of Vzz holds 0.51 electrons, and the two across it 0.54 each on average. These counts move charge from anions to cations, so they compare only between sites with like neighbours, and to about 0.03 electron. In our tests an imbalance of under 0.2 electron followed the gradient poorly.", "The remaining notes are on the crystal's structure and ground state.", "Only estimates put some other structures of this formula higher, so one may still be lower. They rest partly on a stored DFT result in ABINIT's r²SCAN, shifted by a fit to the scale of our DFT code's r²SCAN+rVV10, and partly on structures that a learned potential relaxed, and DFT didn't."]}, "run_times": {"this_property": ["Our DFT code, r²SCAN+rVV10 single point with electric field gradients (32 atoms, 48 k-points): 27 s on 16 vCPUs (AMD EPYC).", "Our DFT code, r²SCAN+rVV10 single point (32 atoms, 48 k-points): 38 s on 16 vCPUs (AMD EPYC).", "Together these used 17 vCPU-minutes."]}}